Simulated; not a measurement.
{"formula": "LaYGaGe", "space_group": "Amm2", "property": "electric field gradients and quadrupole couplings", "method": {"name": "r²SCAN", "program": "dft", "known_error": "In our tests on 74 crystals, none a known magnet or with a U, 83 quadrupole couplings lay typically 10% from the measured ones, but small ones can be far off, and in four salts with nearly degenerate d orbitals Fe's Mössbauer splittings were mostly 1.6 to 3 times too large."}, "notes": ["The gradients are for atoms at rest. Vzz is the tensor's principal value of largest size. A coupling is the size of eQVzz/h, for the isotope's tabulated quadrupole moment Q (Stone, IAEA, INDC(NDS)-0833, 2021).", "The gradients are those of the magnetic state, whose order, uneven filling of the orbitals or slight distortion can give a site a gradient or an asymmetry that the structure's symmetry forbids. Where it makes a site's atoms differ, the largest is given. An NQR line leaves out the hyperfine field of that order, which would split it."], "caution": "Some of these results are doubtful; see the notes after them.", "structure": {"cell": {"a": 4.086, "b": 4.438, "c": 11.239}, "sites": [["La", "2a", 0, 0, 0], ["Y", "2b", 0.5, 0, 0.2814], ["Ga", "2b", 0.5, 0, 0.5741], ["Ge", "2a", 0, 0, 0.7195]], "relaxed_in": "r²SCAN", "starting_structure": "a calculated one from the Alexandria database"}, "values": {"sites": {"La": {"Vzz_1e21_V_per_m2": -3.47, "asymmetry": 0.73, "isotope": "139La", "quadrupole_coupling_size_MHz": 17.3, "highest_NQR_line_MHz": 3.49}, "Y": {"Vzz_1e21_V_per_m2": 0.9, "asymmetry": 0.03}, "Ga": {"Vzz_1e21_V_per_m2": -5.65, "asymmetry": 0.81, "Vzz_axis": "along b", "isotope": "69Ga", "quadrupole_coupling_size_MHz": 23.4, "highest_NQR_line_MHz": 12.9}, "Ge": {"Vzz_1e21_V_per_m2": 4.91, "asymmetry": 0.95, "isotope": "73Ge", "quadrupole_coupling_size_MHz": 23.3, "highest_NQR_line_MHz": 3.58}}}, "ground_state": {"method": "r²SCAN", "program": "dft", "energy_above_hull_meV_per_atom": 54, "magnetic_order": "antiferromagnetic"}, "notes_on_the_results": {"notes": ["By Löwdin's projections, Ga's p orbital along the axis of Vzz holds 0.89 electrons, and the two across it 0.74 each on average. These counts move charge from anions to cations, so they compare only between sites with like neighbours, and to about 0.03 electron. In our tests an imbalance of under 0.2 electron followed the gradient poorly.", "At La, Y and Ge, a coarser mesh of k-points may change the gradient by up to a quarter, or by 0.04 × 10²¹ V/m² where it is small.", "Where the asymmetry is near 1, Vzz's sign and axis say little.", "The remaining notes are on the crystal's structure and ground state.", "Each spin is spread over several atoms or lies between them. The spin density's absolute value adds up to 0.82 μB per formula unit, and the moments within atomic spheres, without their signs, to 0.29. The state that counts as parallel spins has a net moment of 0.68 μB per formula unit. DFT often gives a metal weak moments that the real one lacks, so this one's may not be real."]}, "run_times": {"this_property": ["r²SCAN single point with electric field gradients, 2 runs (8 atoms, spin-polarised): 3.7 min (880 k-points) and 5.5 min (1,820 k-points) on 4 vCPUs (Intel Xeon).", "r²SCAN single point (8 atoms, 1,024 k-points, spin-polarised): 4.2 min on 4 vCPUs (Intel Xeon).", "Together these used 53 vCPU-minutes."]}}